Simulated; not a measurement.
{"material": "amorphous SiO₂/largely crystalline HfO₂ with an oxide layer of 75% Sr and 25% Sn", "family": "dipole layers between amorphous silica and largely crystalline hafnia", "design": {"dopant": "Sr", "codopant": "Sn", "share": 25}, "added_cations_1e14_per_cm2": {"Sn": 1.81, "Sr": 5.44}, "method": "Learned potentials made this structure. NEP89 quenched the two films, and PET-MAD relaxed them, and then, with every mass set to 25 u, melted the middle of the stack at 5000 K, held it at 3200 K for 4.5 ps, cooled it to 1400 K in 9 ps and then to 100 K, and relaxed it. r²SCAN at 500 eV (PAW, Γ point, dipole correction) then relaxed it for up to 12 steps, towards 0.12 eV/Å. Atoms tagged 0 stayed where the potentials put them, and those tagged 2 moved as one body. The undoped stacks' and crystalline oxides' values were calculated beforehand in the DFT code, with the same PAW files. A threshold shift is the vacuum step of a blank, which is the same stack with a layer of HfO₂, less this stack's.", "check_against_measurements": "This method missed its check: for six elements, differences between mean shifts were 0.32 V off, where 0.25 was allowed and predicting no change gives 0.44. That supports a large change's direction, and not its size. The other quantities are unchecked. No measured shift was compared for Sn. Measured with Sr alone, in other stacks: the most negative of five caps of unknown dose (Kirsch et al., Applied Physics Letters, 2008), whose shifts were 0.25 to 0.6 V in size (Sivasubramani et al., VLSI Symposium 2007).", "limits": "There is no silicon channel, gate metal or fixed charge, and the layer was put at the interface by hand. The potentials have no explicit long-range electrostatics. PET-MAD's energies favour large dipoles more than r²SCAN's do, so it probably exaggerates differences between layers. The slab's free faces can set its gap. The melt's height is fixed by an assumed volume for each oxide, which the added thickness mostly repeats.", "note": "This is one small glass. Its step scatters from glass to glass by 0.6 to 1.2 V, depending on the layer, so only the mean of many is a prediction. A state's shares are as the DFT code divides it among the atoms, and another division would give other shares.", "zero_of_the_shifts": "The blank only adds HfO₂ to HfO₂, which should shift nothing, yet its vacuum step lies 0.26 ± 0.05 V from that of the stack with no layer, for an unknown cause. So the zero of these shifts is unsure by about that much, and those from the blank were mostly more negative than the measured ones.", "threshold_shift_of_all_cells_V": {"mean": -0.89, "standard_error": 0.088, "cells": 121, "mean_from_the_stack_with_no_layer": -0.623}, "r2SCAN": {"vacuum_step_hafnia_less_silica_eV": -0.611, "slab_gap_eV": 3.43, "highest_filled_state_shares": {"O": 0.94, "Si": 0.03, "Hf": 0.01, "Sr": 0.02, "Sn": 0.0}, "lowest_empty_state_shares": {"O": 0.61, "Si": 0.02, "Hf": 0.05, "Sr": 0.03, "Sn": 0.29}, "threshold_shift_V": -1.084, "largest_force_left_eV_per_angstrom": 0.069, "dopants": {"Sn": {"effective_coordination_number": 4.37, "oxygen_bond_angstrom": 1.989, "share_of_its_oxygens_on_Si": 0.38, "share_of_its_oxygens_on_Hf": 0.5}, "Sr": {"effective_coordination_number": 5.58, "oxygen_bond_angstrom": 2.559, "share_of_its_oxygens_on_Si": 0.71, "share_of_its_oxygens_on_Hf": 0.29}}, "Si_O_Si_bridges": 42, "oxygens_on_one_Si": 12, "O_O_bonds": 0}, "structure_from_the_learned_potentials": {"cell_angstrom": [10.5, 10.5, 29.0], "elements": "O O O O O Si Si O O O O O O O Si O O Si O O O Si Si Si Si O O Si O O O Si O Si O O O O O O O Si O O O Si O Si O O Si Si O O Si O Si O O Si Si O O O Si O Si O O Si O Si O O O O Hf Hf O Hf Hf O O O O O O O O Hf O O Hf Hf O Hf O Hf Hf O O O Hf O Hf Hf O Hf O Hf O O O O Hf O Hf Hf O Hf O Hf O Hf O O O O O O O O O O O O O O O Hf Hf Hf O O O Sr O O O O Sr O Sr Sr O Sn Sr Sr O O Sn O", "tags": "000100001100000111100001011101001111100100100110101111101101001110011110211212212211111222212122211111211222112122121222111211122212112221212112111111111111111111", "positions_angstrom": [[8.595, 2.858, 5.154], [7.49, 2.323, 7.464], [4.572, 2.184, 7.749], [5.322, 4.478, 18.214], [8.938, 7.068, 8.406], [7.246, 3.088, 6.055], [4.482, 1.883, 6.159], [7.182, 4.684, 6.338], [3.784, 4.112, 15.712], [2.163, 10.447, 10.303], [0.291, 10.341, 7.819], [3.583, 8.041, 5.702], [9.866, 8.601, 6.112], [5.073, 6.066, 6.266], [10.054, 2.414, 5.756], [6.138, 3.46, 9.629], [2.356, 7.89, 10.17], [5.443, 2.099, 9.11], [1.412, 1.676, 12.332], [5.875, 2.416, 5.475], [7.478, 7.368, 6.304], [3.532, 6.531, 6.306], [8.811, 2.454, 8.386], [5.462, 0.077, 10.382], [6.568, 6.095, 6.841], [8.692, 3.6, 9.506], [10.428, 7.34, 11.395], [1.894, 0.229, 11.922], [2.935, 6.519, 7.827], [3.422, 4.876, 9.816], [10.207, 0.818, 5.418], [3.209, 9.513, 6.29], [1.874, 4.797, 14.178], [10.042, 8.886, 11.654], [8.637, 8.917, 12.46], [0.726, 9.662, 12.439], [9.027, 1.14, 9.28], [2.65, 5.409, 5.492], [6.499, 6.269, 8.462], [4.553, 1.494, 10.432], [4.184, 0.282, 5.914], [2.167, 3.931, 6.034], [0.978, 5.796, 9.509], [8.343, 9.506, 7.931], [10.048, 2.59, 7.366], [7.722, 6.745, 9.455], [3.299, 10.429, 12.74], [9.527, 10.202, 8.828], [7.629, 5.59, 10.568], [0.786, 3.398, 5.33], [2.16, 4.438, 15.759], [2.812, 5.947, 13.418], [9.914, 9.443, 10.159], [4.51, 9.275, 10.078], [1.289, 6.765, 10.768], [2.064, 4.099, 7.668], [2.961, 9.266, 9.519], [5.513, 0.024, 14.173], [1.741, 9.798, 5.694], [7.466, 3.934, 10.563], [8.673, 8.107, 7.136], [3.147, 9.31, 7.892], [7.296, 3.512, 12.056], [6.2, 7.749, 12.722], [7.122, 8.684, 11.851], [3.262, 2.797, 5.629], [2.335, 5.307, 8.739], [7.275, 8.053, 10.308], [6.272, 0.666, 9.089], [4.159, 0.855, 13.804], [6.47, 10.161, 11.55], [0.245, 10.005, 6.228], [3.991, 2.688, 23.779], [5.222, 2.666, 20.131], [7.872, 6.14, 19.714], [1.549, 2.687, 23.84], [8.936, 0.941, 19.696], [2.698, 4.436, 23.414], [9.199, 7.936, 21.825], [0.836, 9.71, 18.142], [0.11, 6.186, 22.315], [9.239, 9.691, 23.776], [2.674, 5.918, 19.523], [2.485, 2.781, 20.277], [1.434, 3.051, 16.301], [5.109, 7.812, 18.118], [10.268, 1.115, 18.149], [9.239, 2.691, 23.778], [6.797, 2.688, 23.833], [2.698, 0.936, 23.413], [6.478, 0.939, 22.014], [7.627, 8.044, 18.098], [7.944, 4.438, 23.407], [3.912, 4.35, 19.714], [1.549, 9.685, 23.838], [0.112, 2.688, 22.309], [9.201, 0.945, 21.822], [1.164, 2.597, 18.582], [3.762, 1.198, 19.703], [7.519, 0.937, 18.111], [3.274, 0.912, 15.234], [7.714, 9.702, 19.969], [2.698, 7.935, 23.415], [3.244, 2.969, 18.164], [1.07, 6.36, 18.402], [5.36, 6.189, 22.305], [6.474, 4.439, 22.016], [7.945, 7.937, 23.407], [8.714, 0.481, 14.954], [6.582, 2.788, 18.409], [3.951, 0.939, 21.828], [10.171, 7.834, 18.06], [6.798, 6.189, 23.831], [3.991, 9.691, 23.785], [8.899, 7.921, 19.712], [3.95, 7.942, 21.828], [3.882, 7.727, 19.673], [7.948, 0.939, 23.405], [1.226, 0.937, 22.024], [0.114, 9.686, 22.309], [10.369, 6.282, 20.181], [9.07, 4.461, 19.671], [2.218, 0.619, 18.613], [5.36, 2.688, 22.306], [6.673, 6.297, 16.02], [0.217, 4.439, 18.437], [10.336, 2.624, 20.199], [1.224, 4.439, 22.028], [1.551, 6.186, 23.846], [3.994, 6.189, 23.782], [10.294, 9.688, 20.051], [6.799, 9.689, 23.833], [6.534, 9.56, 16.395], [4.78, 9.712, 20.001], [9.196, 4.444, 21.823], [3.947, 4.442, 21.825], [9.239, 6.188, 23.787], [7.868, 2.727, 19.95], [1.226, 7.933, 22.026], [6.332, 9.647, 18.427], [5.36, 9.689, 22.31], [6.577, 6.14, 17.937], [4.501, 2.342, 13.383], [6.476, 7.939, 22.016], [4.223, 5.288, 12.901], [3.073, 3.335, 11.702], [3.004, 7.314, 14.149], [2.193, 8.239, 18.677], [4.966, 1.052, 17.998], [2.028, 5.991, 11.95], [6.014, 4.207, 14.087], [1.775, 5.726, 16.661], [8.881, 8.524, 15.942], [4.827, 6.574, 10.894], [6.102, 2.473, 16.096], [4.024, 2.281, 16.472], [0.549, 1.126, 14.858], [5.092, 8.002, 14.967], [7.856, 4.311, 17.956], [0.496, 9.68, 16.267], [6.902, 0.737, 15.451], [5.084, 6.142, 20.221]]}, "structure_after_r2SCAN": {"cell_angstrom": [10.5, 10.5, 29.0], "elements": "O O O O O Si Si O O O O O O O Si O O Si O O O Si Si Si Si O O Si O O O Si O Si O O O O O O O Si O O O Si O Si O O Si Si O O Si O Si O O Si Si O O O Si O Si O O Si O Si O O O O Hf Hf O Hf Hf O O O O O O O O Hf O O Hf Hf O Hf O Hf Hf O O O Hf O Hf Hf O Hf O Hf O O O O Hf O Hf Hf O Hf O Hf O Hf O O O O O O O O O O O O O O O Hf Hf Hf O O O Sr O O O O Sr O Sr Sr O Sn Sr Sr O O Sn O", "tags": "000100001100000111100001011101001111100100100110101111101101001110011110211212212211111222212122211111211222112122121222111211122212112221212112111111111111111111", "positions_angstrom": [[8.595, 2.858, 5.154], [7.49, 2.323, 7.464], [4.572, 2.184, 7.749], [5.508, 4.134, 17.988], [8.938, 7.068, 8.406], [7.246, 3.088, 6.055], [4.482, 1.883, 6.159], [7.182, 4.684, 6.338], [3.936, 3.794, 15.511], [2.168, 10.417, 10.25], [0.291, 10.341, 7.819], [3.583, 8.041, 5.702], [9.866, 8.601, 6.112], [5.073, 6.066, 6.266], [10.054, 2.414, 5.756], [6.167, 3.412, 9.632], [2.378, 7.864, 10.168], [5.466, 2.061, 9.091], [1.528, 1.592, 12.338], [5.875, 2.416, 5.475], [7.478, 7.368, 6.304], [3.532, 6.531, 6.306], [8.811, 2.454, 8.386], [5.488, 0.027, 10.335], [6.568, 6.095, 6.841], [8.719, 3.62, 9.478], [10.462, 7.302, 11.409], [1.954, 0.15, 11.877], [2.935, 6.519, 7.827], [3.427, 4.856, 9.801], [10.207, 0.818, 5.418], [3.209, 9.513, 6.29], [1.993, 4.577, 14.048], [10.058, 8.85, 11.63], [8.652, 8.86, 12.426], [0.755, 9.617, 12.398], [9.026, 1.141, 9.286], [2.65, 5.409, 5.492], [6.499, 6.269, 8.462], [4.574, 1.436, 10.39], [4.184, 0.282, 5.914], [2.167, 3.931, 6.034], [0.982, 5.792, 9.508], [8.343, 9.506, 7.931], [10.048, 2.59, 7.366], [7.726, 6.726, 9.45], [3.373, 10.247, 12.61], [9.527, 10.202, 8.828], [7.627, 5.568, 10.559], [0.786, 3.398, 5.33], [2.326, 4.131, 15.601], [2.886, 5.827, 13.394], [9.918, 9.407, 10.137], [4.539, 9.226, 10.038], [1.326, 6.736, 10.777], [2.064, 4.099, 7.668], [2.981, 9.232, 9.506], [5.592, -0.226, 14.073], [1.741, 9.798, 5.694], [7.499, 3.91, 10.548], [8.673, 8.107, 7.136], [3.147, 9.31, 7.892], [7.402, 3.442, 12.028], [6.229, 7.686, 12.685], [7.132, 8.648, 11.828], [3.262, 2.797, 5.629], [2.335, 5.307, 8.739], [7.285, 8.037, 10.283], [6.289, 0.624, 9.037], [4.265, 0.636, 13.681], [6.5, 10.129, 11.505], [0.245, 10.005, 6.228], [4.209, 2.359, 23.552], [5.428, 2.34, 19.906], [8.092, 5.815, 19.507], [1.768, 2.358, 23.613], [9.157, 0.618, 19.474], [2.917, 4.108, 23.187], [9.417, 7.608, 21.598], [1.053, 9.38, 17.909], [0.328, 5.857, 22.088], [9.458, 9.363, 23.548], [2.887, 5.612, 19.354], [2.695, 2.445, 20.07], [1.56, 2.783, 16.14], [5.294, 7.506, 17.873], [10.475, 0.79, 17.908], [9.457, 2.362, 23.551], [7.016, 2.36, 23.605], [2.916, 0.608, 23.186], [6.697, 0.61, 21.787], [7.821, 7.71, 17.891], [8.163, 4.109, 23.18], [4.106, 4.027, 19.499], [1.767, 9.356, 23.611], [0.33, 2.36, 22.082], [9.42, 0.616, 21.595], [1.362, 2.271, 18.359], [3.96, 0.875, 19.487], [7.728, 0.62, 17.902], [3.384, 0.692, 15.101], [7.932, 9.381, 19.752], [2.916, 7.606, 23.188], [3.436, 2.66, 17.96], [1.289, 6.055, 18.233], [5.578, 5.86, 22.078], [6.692, 4.11, 21.788], [8.164, 7.609, 23.18], [8.862, 0.204, 14.741], [6.795, 2.466, 18.213], [4.169, 0.61, 21.601], [10.38, 7.51, 17.839], [7.016, 5.86, 23.604], [4.21, 9.362, 23.558], [9.115, 7.599, 19.493], [4.168, 7.614, 21.601], [4.094, 7.408, 19.452], [8.166, 0.61, 23.178], [1.445, 0.609, 21.797], [0.332, 9.357, 22.082], [10.579, 5.966, 19.97], [9.28, 4.136, 19.455], [2.429, 0.296, 18.38], [5.579, 2.36, 22.079], [6.796, 5.959, 15.848], [0.424, 4.127, 18.243], [10.55, 2.286, 19.971], [1.443, 4.11, 21.801], [1.769, 5.857, 23.619], [4.212, 5.86, 23.555], [10.514, 9.367, 19.818], [7.017, 9.36, 23.606], [6.762, 9.252, 16.195], [5.002, 9.387, 19.778], [9.414, 4.116, 21.596], [4.165, 4.114, 21.598], [9.458, 5.859, 23.56], [8.084, 2.404, 19.741], [1.445, 7.604, 21.799], [6.554, 9.322, 18.224], [5.578, 9.361, 22.082], [6.76, 5.809, 17.776], [4.642, 2.115, 13.257], [6.694, 7.611, 21.789], [4.311, 5.21, 12.861], [3.159, 3.252, 11.703], [3.029, 7.155, 14.195], [2.414, 7.92, 18.455], [5.168, 0.741, 17.773], [2.094, 5.966, 11.936], [6.135, 4.067, 14.043], [2.038, 5.415, 16.528], [9.076, 8.201, 15.697], [4.838, 6.538, 10.887], [6.316, 2.197, 15.911], [4.268, 1.999, 16.297], [0.649, 0.893, 14.765], [5.17, 7.741, 14.98], [8.056, 3.995, 17.748], [0.68, 9.356, 16.04], [7.065, 0.442, 15.258], [5.322, 5.823, 19.962]]}, "run_times": ["melt and quench of 2 cells with the learned potential PET-MAD, 64 runs (162 atoms): 2,131 to 4,715 s each on 4 vCPUs (AMD EPYC, Intel Xeon).", "r²SCAN relaxation, 127 runs (162 atoms): 116 to 2,075 s each on 16 vCPUs (AMD EPYC, Intel Xeon).", "HSE06 single point, 3 runs (162 atoms): 518 to 958 s each on 16 vCPUs (AMD EPYC)."]}